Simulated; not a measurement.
{"formula": "Mg2Ag3Ga", "space_group": "Cmmm", "property": "electric field gradients and quadrupole couplings", "method": {"name": "r²SCAN", "program": "dft", "known_error": "In our tests on 74 crystals, 83 quadrupole couplings of various elements lay typically 10% from the measured ones, and within 25% four times in five, though small ones can be far off."}, "notes": ["The gradients are for atoms at rest. Vzz is the tensor's principal value of largest size. A coupling is the size of eQVzz/h, for the isotope's tabulated quadrupole moment Q (Stone, IAEA, INDC(NDS)-0833, 2021). A site's number counts its element's sites in the structure's order."], "caution": "Some of these results are doubtful; see the notes after them.", "values": {"sites": {"Mg": {"Vzz_1e21_V_per_m2": -0.28, "asymmetry": 0.32, "isotope": "25Mg", "quadrupole_coupling_size_MHz": 1.36, "highest_NQR_line_MHz": 0.401}, "Ag1": {"Vzz_1e21_V_per_m2": -2.99, "asymmetry": 0.4}, "Ag2": {"Vzz_1e21_V_per_m2": 3.18, "asymmetry": 0.64}, "Ga": {"Vzz_1e21_V_per_m2": 4.02, "asymmetry": 0.14, "Vzz_axis": "along c", "isotope": "69Ga", "quadrupole_coupling_size_MHz": 16.6, "highest_NQR_line_MHz": 8.34}}}, "structure": {"cell": {"a": 4.391, "b": 13.142, "c": 3.624}, "sites": [["Mg", "4i", 0, 0.3366, 0], ["Ag", "2c", 0.5, 0, 0.5], ["Ag", "4j", 0, 0.1656, 0.5], ["Ga", "2a", 0, 0, 0]], "relaxed_in": "r²SCAN", "starting_structure": "a calculated one from the Alexandria database"}, "ground_state": {"method": "r²SCAN", "program": "dft", "energy_above_hull_meV_per_atom": 26, "magnetic_order": "none"}, "notes_on_the_results": {"notes": ["By Löwdin's projections, Ga's p orbital along the axis of Vzz holds 0.84 electrons, and the two across it 1.12 each on average. These counts move charge from anions to cations, so they compare only between sites with like neighbours, and to about 0.03 electron. In our tests such counts followed large changes of a gradient, but not always those of about 10%.", "At Mg, Ag1 and Ag2, a coarser mesh of k-points may change the gradient by up to a quarter, or by 0.04 × 10²¹ V/m² where it is small."]}, "run_times": {"this_property": ["r²SCAN single point with electric field gradients (6 atoms, 3,900 k-points): 24 s on 16 vCPUs (Intel Xeon).", "r²SCAN single point with electric field gradients (6 atoms, 1,800 k-points): 25 s on 4 vCPUs (AMD EPYC).", "r²SCAN single point (6 atoms, 864 k-points): 34 s on 4 vCPUs (Intel Xeon).", "Together these used 10 vCPU-minutes."]}}